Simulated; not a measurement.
{"formula": "Hf3Zr2Rh2", "space_group": "C2/m", "property": "electric field gradients and quadrupole couplings", "method": {"name": "r²SCAN", "program": "dft", "known_error": "In our tests on 74 crystals, 83 quadrupole couplings of various elements lay typically 10% from the measured ones, and within 25% four times in five, though small ones can be far off."}, "notes": ["The gradients are for atoms at rest. Vzz is the tensor's principal value of largest size. A coupling is the size of eQVzz/h, for the isotope's tabulated quadrupole moment Q (Stone, IAEA, INDC(NDS)-0833, 2021). A site's number counts its element's sites in the structure's order.", "Spin–orbit coupling is left out, which can move the gradients at and beside Hf. In our tests it moved some heavy elements' by next to nothing, and Bi's in Bi₂Se₃ by over half."], "caution": "Some of these results are doubtful; see the notes after them.", "structure": {"cell": {"a": 11.449, "b": 3.317, "c": 8.263, "beta": 114.64}, "sites": [["Hf", "2a", 0, 0, 0], ["Hf", "4i", 0.1144, 0, 0.4448], ["Zr", "4i", 0.3493, 0, 0.187], ["Rh", "4i", 0.3322, 0, 0.7653]], "relaxed_in": "r²SCAN", "starting_structure": "a calculated one from the Alexandria database"}, "values": {"sites": {"Hf1": {"Vzz_1e21_V_per_m2": 17.3, "asymmetry": 0.92, "Vzz_axis": "at 90° to its shortest bond (to Rh)", "isotope": "177Hf", "quadrupole_coupling_size_MHz": 1406, "highest_NQR_line_MHz": 274}, "Hf2": {"Vzz_1e21_V_per_m2": -8.45, "asymmetry": 0.77, "Vzz_axis": "at 63° to its shortest bond (to Rh)", "isotope": "177Hf", "quadrupole_coupling_size_MHz": 689, "highest_NQR_line_MHz": 138}, "Zr": {"Vzz_1e21_V_per_m2": 3.49, "asymmetry": 0.59, "isotope": "91Zr", "quadrupole_coupling_size_MHz": 14.8, "highest_NQR_line_MHz": 4.2}, "Rh": {"Vzz_1e21_V_per_m2": 10.1, "asymmetry": 0.66}}}, "ground_state": {"method": "r²SCAN", "program": "dft", "energy_above_hull_meV_per_atom": 43, "magnetic_order": "none"}, "notes_on_the_results": {"notes": ["At Zr and Rh, a coarser mesh of k-points may change the gradient by up to a quarter, or by 0.04 × 10²¹ V/m² where it is small.", "Where the asymmetry is near 1, Vzz's sign and axis say little."]}, "run_times": {"this_property": ["r²SCAN single point with electric field gradients, 2 runs (7 atoms): 30 s (1,458 k-points) and 38 s (2,904 k-points) on 16 vCPUs (AMD EPYC)."]}}